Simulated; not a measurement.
{"formula": "Mg6GeO8", "space_group": "Fm-3m", "property": "band gap", "method": {"name": "HSE06, without phonons or spin–orbit coupling, but for the values that name the coupling", "program": "dft"}, "values": {"band_gap_eV": 6.18, "gap_type": "direct", "valence_top_at": "Γ", "conduction_bottom_at": "Γ", "least_direct_gap_eV": 6.18, "band_gap_with_spin_orbit_eV": 6.17}, "structure": {"cell": {"a": 8.387}, "sites": [["Mg", "24d", 0, 0.25, 0.25], ["Ge", "4a", 0, 0, 0], ["O", "8c", 0.25, 0.25, 0.25], ["O", "24e", 0.2274, 0, 0]], "relaxed_in": "r²SCAN", "starting_structure": "a calculated one from the Alexandria database"}, "ground_state": {"method": "r²SCAN", "program": "dft", "energy_above_hull_meV_per_atom": 11, "band_gap_eV": 5.15, "magnetic_order": "none"}, "notes_on_the_results": {"notes": ["The gap with spin–orbit coupling is HSE06's, less the 0.01 eV that the coupling takes from the gap in r²SCAN on this structure."], "on_the_method": {"known_error": "In our tests on 19 crystals other than halides to which it gave over 6 eV, HSE06 missed the measured gap, mostly an edge of absorption, by 0.65 eV on average, and was usually too narrow."}}, "run_times": {"this_property": ["HSE06 single point with band energies (15 atoms, 4×4×4 k-mesh, bands at 1 k-point): 16 s on 16 vCPUs (AMD EPYC).", "r²SCAN+SOC single point with band energies (15 atoms, 4×4×4 k-mesh, with a search for the band edges): 22 s on 16 vCPUs (AMD EPYC).", "Together these used 10 vCPU-minutes.", "Of these, the runs added for a study of the band edges with spin–orbit coupling used 5.9 vCPU-minutes."]}}